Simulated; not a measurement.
{"formula": "TlGdSe2", "space_group": "R-3m", "property": "phonon spectrum", "method": {"name": "harmonic phonons by finite displacements in r²SCAN+rVV10", "program": "The DFT code for the forces and phonopy 4.13 for the dynamical matrices, with our own scripts for the force constants, their interpolation and the sums", "known_error": "In our tests of r²SCAN on magnetic insulators, mostly with a U, the highest optical frequency at Γ, without any longitudinal shift, was typically 1% from the measured one and at worst 35% (17 crystals), and the entropy, which lacks the spins' part, up to 22% too low (4). Those tests had phonopy's usual interpolation, and not this one, which hasn't been tested against measurement. It's least sure for the softest sound waves, which it can make too stiff or too soft, and so for the displacements, above all in layers, chains or molecules."}, "notes": ["The force constants are from frozen waves at 6 distinct wavevectors, on a superlattice that is at least 8 Å across.", "Its magnetic state has less symmetry than its space group, as has any distortion that comes with it, which can split modes, and where it makes two kinds of one named point, the softer is listed.", "The LO–TO splitting is from Born charges and ε∞ found by perturbation theory with PBEsol, on the crystal as relaxed in PBEsol, so the longitudinal modes and the highest frequency are less sure than the rest.", "The optical frequencies at Γ are without the shift of the longitudinal modes.", "On a superlattice under 10 Å across the displacements may be off by 5% or more, since it has few of the long waves on which they rest.", "The sums over the modes are given whether or not the crystal survives to each temperature, and leave out anharmonicity, thermal expansion and the spins' part.", "An instability between the calculated wavevectors could be missed, as could a weak one to a uniform strain.", "The Debye temperature is that of a Debye spectrum with the same mean frequency, and can lie far from the usual one, which rests on the sound waves.", "Wavevectors q are in the reciprocal axes of the conventional cell.", "The vibrations are calculated without spin–orbit coupling, which can shift them with such heavy atoms.", "The remaining notes are on the crystal's structure and ground state.", "The gap in r²SCAN+rVV10 is typically 20 to 30% too narrow, by our tests.", "r²SCAN+rVV10 can choose the wrong magnetic order, or give one to a crystal that really has none."], "caution": "The crystal's structure or ground state is in some doubt; see the notes after the results.", "values": {"has_imaginary_modes": false, "highest_frequency_cm-1": 195, "optical_frequencies_at_gamma_cm-1": [44, 44, 66, 126, 127, 129, 129, 162, 163], "highest_longitudinal_frequency_at_gamma_cm-1": 188, "frequencies_at_zone_boundary_cm-1": {"q = (0, 0, 3/2)": [33, 33, 37, 37, 61, 68, 126, 126, 129, 129, 165, 195], "q = (0, 1/2, 1)": [36, 37, 43, 67, 71, 110, 127, 128, 133, 139, 151, 162], "q = (1/2, 0, 1/2)": [38, 40, 53, 68, 72, 111, 115, 123, 132, 145, 159, 166]}, "dispersion_cm-1": {"(ζ, 0, 0)": {"ζ = 0": [0, 0, 0, 44, 47, 66, 127, 129, 129, 162, 163, 180], "ζ = 3/8*": [37, 40, 49, 67, 70, 106, 120, 128, 133, 142, 149, 172], "ζ = 3/4*": [33, 35, 48, 61, 66, 88, 120, 133, 140, 149, 155, 164], "ζ = 9/8*": [33, 33, 47, 47, 57, 70, 121, 129, 133, 143, 162, 183], "ζ = 3/2": [36, 37, 43, 67, 71, 110, 127, 128, 133, 139, 151, 162]}, "(ζ, ζ, 0)": {"ζ = 0": [0, 0, 0, 44, 47, 66, 127, 129, 129, 162, 163, 180], "ζ = 1/6*": [35, 38, 46, 67, 72, 92, 122, 122, 141, 145, 150, 172], "ζ = 1/4*": [38, 41, 47, 64, 91, 103, 121, 122, 141, 147, 150, 157], "ζ = 1/3*": [37, 45, 46, 64, 104, 105, 123, 125, 140, 141, 149, 150], "ζ = 1/2": [36, 37, 43, 67, 71, 110, 127, 128, 133, 139, 151, 162]}, "(0, 0, ζ)": {"ζ = 0": [0, 0, 0, 44, 44, 96, 126, 127, 129, 129, 162, 188], "ζ = 3/8*": [11, 11, 17, 44, 44, 93, 126, 127, 129, 129, 162, 189], "ζ = 3/4*": [20, 20, 34, 42, 42, 87, 126, 127, 129, 129, 163, 192], "ζ = 9/8*": [29, 29, 40, 40, 50, 78, 126, 126, 129, 129, 164, 194], "ζ = 3/2": [33, 33, 37, 37, 61, 68, 126, 126, 129, 129, 165, 195]}}, "density_of_states": {"bin_width_cm-1": 10, "percent_of_modes": [0, 0, 1, 13, 11, 2, 9, 4, 2, 2, 5, 3, 14, 6, 15, 6, 5, 2, 0, 0]}, "mean_frequency_cm-1": 100, "mean_frequency_by_element_cm-1": {"Tl": 44, "Gd": 104, "Se": 127}, "debye_temperature_of_the_mean_frequency_K": 192, "widest_gap_cm-1": 0, "zero_point_energy_meV_per_atom": 18.7, "vibrational_free_energy_meV_per_atom": {"50 K": 17, "100 K": 9, "200 K": -22, "298 K": -65, "600 K": -241, "1000 K": -534}, "vibrational_entropy_J_per_K_mol_atoms": {"50 K": 9.5, "100 K": 21.5, "200 K": 37.0, "298 K": 46.6, "600 K": 63.8, "1000 K": 76.5}, "isochoric_heat_capacity_J_per_K_mol_atoms": {"50 K": 13.4, "100 K": 20.6, "200 K": 23.7, "298 K": 24.4, "600 K": 24.8, "1000 K": 24.9}, "isochoric_specific_heat_at_298_K_J_per_g_K": 0.188, "mean_on_site_force_constant_N_per_m": {"Tl": 26, "Gd": 115, "Se": 79}, "rms_displacement_along_one_axis_at_298_K_Å": {"Tl": 0.146, "Gd": 0.089, "Se": 0.095}, "rms_displacement_along_one_axis_at_0_K_Å": {"Tl": 0.045, "Gd": 0.035, "Se": 0.043}, "rms_displacement_by_axis_at_298_K_Å": {"Tl": {"c": 0.145, "perpendicular to c": 0.146}, "Gd": {"c": 0.103, "perpendicular to c": 0.082}, "Se": {"c": 0.099, "perpendicular to c": 0.092}}}, "structure": {"cell": {"a": 4.182, "c": 23.038}, "sites": [["Tl", "3a", 0, 0, 0], ["Gd", "3b", 0, 0, 0.5], ["Se", "6c", 0, 0, 0.236]], "relaxed_in": "r²SCAN+rVV10", "starting_structure": "a calculated one from the Materials Project"}, "ground_state": {"method": "r²SCAN+rVV10", "program": "dft", "energy_above_hull_meV_per_atom": 0, "magnetic_order": "antiferromagnetic"}, "notes_on_the_results": {"notes": ["For the interpolation, each force constant, apart from the dipoles' part, which is summed by Ewald's method, is shared among its pair's periodic images, with weights that fall as the seventh power of their distance, and the shares are then adjusted to meet Born and Huang's conditions of rotational invariance and zero stress. That leaves the modes at the superlattice's own wavevectors as they were calculated.", "The zone's boundary is listed only where a wave doubles the cell. The softest mode there has 99% of its kinetic energy on Tl, and moves the atoms mostly perpendicular to c. Tl moves furthest.", "The spectrum has no gap wider than 6 cm⁻¹.", "The forces are those of its calculated antiferromagnetic order at 0 K.", "The dispersion's lines are in the reciprocal axes of the conventional cell, and run from Γ up to the wave that doubles the primitive cell. A point with * is interpolated, which is least sure for the lowest branches, and can make a real mode imaginary, or an imaginary one real. At ζ = 0 the longitudinal modes have their shift for that direction. On a superlattice under 10 Å across, a low mode with * can be off by half or more, as one was in our test of HfVGe. The moments make some equivalent directions unlike. Each line is only one of those, and its indices don't say which.", "The remaining notes are on the crystal's structure and ground state.", "In rougher runs, whose k-points may differ, another magnetic order lies only 0.5 meV per Gd above the one that is given, and has a gap in r²SCAN+rVV10 that is about 0.5 eV wider."]}, "run_times": {"this_property": ["r²SCAN+rVV10 single point, 43 runs (spin-polarised): from 10 s (8 atoms, 120 k-points) to 46 s (16 atoms, 60 k-points) on 16 vCPUs (AMD EPYC), summing to 17 min.", "PBEsol single point, 2 runs (8 atoms, spin-polarised): 9 s (48 k-points) and 24 s (192 k-points) on 4 vCPUs (AMD EPYC).", "PBEsol relaxation, 2 runs (8 atoms, spin-polarised): 9 s (80 k-points, 6 steps) and 11 s (200 k-points, 2 steps) on 16 vCPUs (AMD EPYC).", "PBEsol single point with band energies (8 atoms, 200 k-points, bands at 183 k-points, spin-polarised): 17 s on 16 vCPUs (AMD EPYC).", "PBEsol single point with band energies (8 atoms, 200 k-points, bands at 21 k-points, spin-polarised): 26 s on 4 vCPUs (AMD EPYC).", "PBEsol DFPT permittivity and Born charges with their ground state (8 atoms, 200 k-points, further k-points of its own for the field's response, spin-polarised): 69 s on 16 vCPUs (AMD EPYC).", "phonopy, phonon spectrum and thermal properties from given force constants (4 atoms): 2 s on 4 vCPUs (AMD EPYC).", "phonopy, phonon spectrum and thermal properties from given force constants (4 atoms): 5 s on 1 vCPU (Intel Xeon).", "phonopy, phonon density of states from given force constants (4 atoms): 2 s on 1 vCPU (Intel Xeon).", "phonopy, phonon dispersion from given force constants (4 atoms): 1 s on 1 vCPU (Intel Xeon).", "Together these used 5.1 vCPU-hours."]}}